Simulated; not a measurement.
{"formula": "CaMg2TcN4", "space_group": "Pmn2_1", "property": "effective masses", "method": {"name": "r²SCAN without spin–orbit coupling or phonons, as the bare bands' conductivity masses, averaged over each edge's carriers at 300 K", "program": "The DFT code and BoltzTraP2 26.3.1"}, "notes": ["A carrier's mass is the harmonic mean over directions.", "The distance to the next band is the least at one k-point, among the states within 0.1 eV of the edge.", "The masses are averaged over magnetic domains.", "The moments are held in their order, which a real crystal may have lost at 300 K. Another order, even of nearly the same energy, can halve or double a heavy mass.", "The remaining notes are on the crystal's structure and ground state.", "r²SCAN can choose the wrong magnetic order, or give one to a crystal that really has none."], "caution": "Some of these results are doubtful; see the notes after them.", "values": {"electron_mass_mₑ": 3.3, "electron_masses_by_direction_mₑ": {"along b": 2.2, "along c": 2.8, "along a": 10}, "electron_density_of_states_mass_mₑ": 4.9, "effective_density_of_conduction_states_at_300_K_per_cm3": 2.7e+20, "distance_to_the_next_conduction_band_of_its_spin_eV": 0.0, "hole_mass_mₑ": 5.3, "hole_masses_by_direction_mₑ": {"along c": 3.8, "along a": 4.5, "along b": 12}, "hole_density_of_states_mass_mₑ": 9.7, "effective_density_of_valence_states_at_300_K_per_cm3": 7.6e+20, "distance_to_the_next_valence_band_of_its_spin_eV": 0.0}, "structure": {"cell": {"a": 7.171, "b": 5.821, "c": 5.328}, "sites": [["Ca", "2a", 0, 0.1689, 0], ["Mg", "4b", 0.247, 0.3278, 0.4827], ["Tc", "2a", 0, 0.814, 0.4727], ["N", "2a", 0, 0.1311, 0.5362], ["N", "2a", 0, 0.7861, 0.128], ["N", "4b", 0.2096, 0.6674, 0.5943]], "relaxed_in": "r²SCAN", "starting_structure": "a calculated one from the Alexandria database"}, "ground_state": {"method": "r²SCAN", "program": "dft", "energy_above_hull_meV_per_atom": 0, "magnetic_order": "antiferromagnetic"}, "notes_on_the_results": {"notes": ["The gap of these bands, 0.25 eV, is well under HSE06's, 1.34, but HSE06 can overstate the gaps of such compounds, so either may be the nearer.", "The real crystal may be a metal, without these band edges.", "The magnetic cell is twice as large as the crystal's primitive cell. That folds the bands, so the next band can be the same one, brought from another wavevector.", "The remaining notes are on the crystal's structure and ground state.", "Calculated moments can open a gap as narrow as this crystal's in one that is really a metal, as r²SCAN's do in TaSe₂, though a real gap may also be wider."], "on_the_method": {"known_error": "We have no test on magnets or on bands as narrow as its electrons' and holes', whose masses depend strongly on the functional, and whose real carriers often hop as small polarons."}}, "run_times": {"this_property": ["r²SCAN single point with band energies, 6 runs (32 atoms, 200 k-points, spin-polarised): from 2.2 min (bands at 44 k-points) to 8.2 min (bands at 320 k-points) on 16 vCPUs, summing to 27 min.", "BoltzTraP2, band interpolation and Boltzmann transport (32 atoms, 10 bands, 505 irreducible k-points): 8 s on 4 vCPUs (AMD EPYC).", "Together these used 7.1 vCPU-hours."]}}